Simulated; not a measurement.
{"material": "amorphous Sn₆₇Ga₂₇Zn₆ oxide", "family": "amorphous oxide semiconductors", "design": {"base": "Sn", "second": "Ga", "second_percent": 27, "third": "Zn", "third_percent": 6, "fourth": null, "fourth_percent": 0}, "nominal_atomic_percent": {"Ga": 9.63, "O": 64.35, "Sn": 23.89, "Zn": 2.14}, "method": "One cell of this glass, which learned potentials quenched from the melt and DFT then relaxed. One cell's values scatter about the glass's. Springs kept the hot anions from pairing. So fast a quench leaves more disorder than a real glass has, and the composition may really crystallise or unmix. VASP then calculated the cells in r²SCAN+rVV10 at one k-point, without spin. A cell counts as relaxed if no force is over 0.15 eV/Å. A learned potential proposes how the ions follow a strain or a field, and directions in which it slides are pinned. That can leave one cell's modulus a fifth too high. The moduli are Voigt's averages, an upper bound. Neighbours are counted within 1.32 times the cation's usual distance to its three nearest anions, and their means are over the cations. The mean bond length averages each kind of bond's median. The formation energy is from the elements' crystals and molecules, whose runs had their own cutoff and k-meshes, with no correction. The electrons' responses are plain r²SCAN's. ε∞ is from our DFT code, by perturbation theory on a 3×3×3 mesh, with the cells as VASP had relaxed them. The ions' part of κ is VASP's, with Born charges from a finite field at one k-point. The spectrum is VASP's, of independent electrons on a 3×3×3 mesh, with the empty bands raised by HSE06's shift. Tauc's line is fitted where α is 30,000 to 200,000 per cm, and no gap is given where it ends well below the cells' lowest transitions. The index is at 633 nm, from our DFT code's ε∞, with that spectrum's dispersion.", "check_against_measurements": {"summary": "Against measurements on dense films and bulk glasses of oxides and oxynitrides, this method's mean error, and its root-mean-square error in a change, were: density 1% low and 5% (45 cases); Young's modulus 18% low and 21% (29 cases); index 1% high and 3% (34 cases); dielectric constant κ 3% low and 37% (76 cases); Tauc gap 13% low and 23% (31 cases, and 1 with no value). Over amorphous materials of all sorts, they were 1% high and 2% for 50 bond lengths, and 1% high and 13% for 53 coordination numbers. No formation energy or thermal conductivity was compared. Those cases had ε∞ from VASP's finite field at one k-point, so the index and κ with our DFT code's ε∞ haven't been compared with measurements.", "properties": {"density": {"bar": "met", "least_change_taken_as_resolved": "12%"}, "Young's modulus": {"bar": "missed, with an error in a change of 21% (23% among films), against a bar of 11% and 64% for predicting no change", "least_change_taken_as_resolved": "26%"}, "refractive index": {"bar": "missed, with an error in a change of 4.1% among films, against a bar of 3.5% and 19% for predicting no change", "least_change_taken_as_resolved": "7%"}, "dielectric constant κ": {"bar": "missed, with an error in a change of 37% (45% among films), against a bar of 15% and 90% for predicting no change", "least_change_taken_as_resolved": "57%"}, "mean bond length": {"bar": "missed, with an error in a change of 2.7% among films, against a bar of 2% and 22% for predicting no change", "least_change_taken_as_resolved": "4%"}, "mean coordination number": {"bar": "missed, with an error in a change of 13% (15% among films), against a bar of 10% and 69% for predicting no change", "least_change_taken_as_resolved": "17%"}}}, "atoms_in_the_cell": {"Ga": 10, "O": 67, "Sn": 25, "Zn": 2}, "density_g_per_cm3": 6.404, "youngs_modulus_gpa": 131.57, "mean_coordination": 5.757, "mean_bond_length_angstrom": 2.044, "formation_energy_ev_per_atom": -1.8, "static_dielectric_constant": 15.155, "refractive_index": 2.103, "bulk_modulus_gpa": 122.496, "shear_modulus_gpa": 49.8, "electronic_dielectric_constant": 4.228, "hse06_gap_between_levels_at_gamma_ev": 2.502, "failures": [], "structure_from_the_learned_potential": {"cubic_cell_side_angstrom": 10.827, "positions_angstrom": {"Ga": [[2.3, 9.041, 8.272], [4.12, 2.279, 4.94], [10.632, 1.95, 1.364], [5.741, 7.7, 2.217], [8.767, 3.353, 5.031], [6.327, 10.15, 0.136], [4.918, 2.059, 10.039], [2.1, 10.448, 5.789], [9.078, 8.175, 1.301], [0.082, 5.768, 4.217]], "O": [[2.497, 1.565, 5.291], [6.658, 1.011, 1.649], [1.857, 3.733, 7.335], [9.168, 1.0, 0.528], [5.434, 1.96, 6.396], [0.445, 9.376, 7.841], [9.887, 1.511, 3.068], [6.392, 4.864, 6.585], [7.51, 3.833, 1.355], [3.087, 1.505, 10.702], [4.035, 4.038, 5.579], [1.439, 2.378, 2.371], [4.23, 8.432, 7.809], [0.823, 6.845, 2.834], [9.08, 9.434, 6.312], [3.738, 5.298, 7.99], [0.988, 6.276, 0.011], [6.087, 6.213, 9.135], [1.802, 7.094, 7.849], [2.735, 10.817, 7.573], [3.041, 9.116, 9.963], [1.134, 0.322, 9.604], [6.669, 8.87, 9.436], [5.993, 4.728, 3.388], [3.932, 2.236, 8.376], [7.51, 7.451, 3.043], [9.16, 6.314, 1.244], [8.544, 1.598, 6.247], [5.425, 8.785, 3.798], [1.933, 10.496, 3.704], [3.987, 6.633, 5.34], [8.315, 5.004, 9.58], [2.227, 3.686, 10.095], [2.001, 5.081, 4.418], [10.075, 8.562, 10.651], [7.383, 2.495, 4.109], [3.858, 9.838, 5.446], [0.107, 5.035, 8.819], [9.029, 7.298, 7.901], [8.884, 10.595, 8.71], [10.574, 3.592, 0.675], [4.081, 3.024, 3.117], [0.008, 2.005, 7.987], [6.369, 6.219, 1.112], [5.218, 8.71, 0.71], [0.614, 0.151, 1.168], [10.005, 7.475, 4.755], [9.791, 9.269, 2.716], [4.052, 6.921, 2.613], [1.412, 8.595, 5.44], [2.806, 4.91, 1.896], [0.389, 5.777, 6.174], [3.969, 0.107, 1.689], [6.047, 3.38, 9.192], [0.308, 0.265, 5.521], [10.662, 3.131, 5.19], [9.218, 4.85, 3.834], [7.764, 9.531, 1.148], [6.831, 7.614, 6.549], [8.859, 4.37, 6.688], [2.095, 8.767, 1.77], [3.551, 6.496, 10.481], [4.953, 3.257, 0.69], [6.295, 10.233, 6.745], [7.763, 10.421, 4.103], [5.556, 0.408, 9.695], [5.224, 0.97, 4.074]], "Sn": [[0.775, 8.775, 3.476], [7.669, 5.802, 7.706], [5.03, 3.767, 7.424], [2.122, 5.553, 9.289], [2.381, 6.812, 1.394], [10.702, 7.802, 6.684], [7.756, 5.506, 2.568], [10.206, 10.459, 10.298], [2.428, 10.437, 0.518], [6.518, 4.781, 10.573], [6.876, 0.868, 5.374], [6.086, 2.757, 2.486], [2.547, 5.537, 6.317], [5.032, 8.247, 5.897], [7.727, 9.048, 7.774], [4.89, 7.81, 9.67], [10.058, 5.214, 10.624], [4.072, 10.227, 3.471], [10.722, 3.906, 7.142], [1.968, 1.997, 8.761], [0.825, 1.682, 4.16], [8.429, 0.238, 2.337], [9.933, 0.359, 7.074], [3.981, 5.17, 3.676], [2.891, 3.101, 1.193]], "Zn": [[8.419, 8.592, 4.414], [4.738, 0.293, 7.716]]}}, "structure_relaxed_by_dft": {"cubic_cell_side_angstrom": 10.807, "positions_angstrom": {"Ga": [[2.299, 9.02, 8.259], [4.109, 2.269, 4.93], [10.609, 1.953, 1.361], [5.734, 7.682, 2.212], [8.75, 3.344, 5.016], [6.301, 10.148, 0.155], [4.924, 2.053, 10.017], [2.09, 10.432, 5.786], [9.05, 8.146, 1.313], [0.077, 5.753, 4.212]], "O": [[2.48, 1.573, 5.296], [6.638, 1.007, 1.626], [1.858, 3.717, 7.311], [9.139, 1.008, 0.523], [5.426, 1.947, 6.394], [0.439, 9.37, 7.818], [9.859, 1.516, 3.074], [6.378, 4.857, 6.565], [7.501, 3.817, 1.352], [3.095, 1.497, 10.69], [4.038, 4.033, 5.567], [1.439, 2.38, 2.37], [4.222, 8.408, 7.795], [0.816, 6.836, 2.828], [9.051, 9.423, 6.297], [3.729, 5.286, 7.977], [0.981, 6.275, 0.009], [6.062, 6.189, 9.109], [1.795, 7.095, 7.844], [2.73, 0.003, 7.571], [3.039, 9.097, 9.952], [1.123, 0.333, 9.588], [6.66, 8.847, 9.428], [5.978, 4.734, 3.378], [3.924, 2.249, 8.366], [7.515, 7.443, 3.023], [9.153, 6.287, 1.25], [8.528, 1.601, 6.231], [5.434, 8.757, 3.806], [1.932, 10.488, 3.691], [3.973, 6.633, 5.333], [8.3, 5.0, 9.566], [2.216, 3.673, 10.07], [2.0, 5.057, 4.404], [10.056, 8.539, 10.633], [7.358, 2.488, 4.09], [3.851, 9.82, 5.447], [0.109, 5.024, 8.799], [9.021, 7.285, 7.898], [8.859, 10.578, 8.704], [10.559, 3.59, 0.656], [4.075, 3.011, 3.098], [0.001, 2.001, 7.964], [6.368, 6.214, 1.092], [5.197, 8.695, 0.711], [0.612, 0.148, 1.177], [9.957, 7.435, 4.769], [9.774, 9.26, 2.718], [4.038, 6.917, 2.616], [1.399, 8.573, 5.414], [2.796, 4.904, 1.892], [0.402, 5.762, 6.17], [3.98, 0.105, 1.688], [6.07, 3.36, 9.161], [0.293, 0.264, 5.507], [10.653, 3.134, 5.178], [9.201, 4.831, 3.815], [7.752, 9.514, 1.147], [6.831, 7.582, 6.538], [8.841, 4.377, 6.67], [2.089, 8.754, 1.761], [3.553, 6.474, 10.466], [4.949, 3.282, 0.675], [6.285, 10.191, 6.725], [7.732, 10.402, 4.09], [5.555, 0.402, 9.656], [5.214, 0.954, 4.065]], "Sn": [[0.778, 8.767, 3.452], [7.651, 5.795, 7.691], [5.027, 3.758, 7.412], [2.117, 5.546, 9.271], [2.375, 6.801, 1.387], [10.683, 7.777, 6.676], [7.742, 5.492, 2.563], [10.178, 10.438, 10.283], [2.431, 10.419, 0.526], [6.506, 4.763, 10.548], [6.858, 0.865, 5.371], [6.072, 2.754, 2.473], [2.549, 5.518, 6.302], [5.034, 8.234, 5.891], [7.719, 9.024, 7.77], [4.885, 7.793, 9.653], [10.04, 5.217, 10.596], [4.069, 10.193, 3.469], [10.698, 3.897, 7.13], [1.965, 1.995, 8.732], [0.82, 1.68, 4.151], [8.411, 0.242, 2.336], [9.906, 0.357, 7.065], [3.97, 5.166, 3.671], [2.882, 3.101, 1.182]], "Zn": [[8.395, 8.576, 4.426], [4.735, 0.282, 7.7]]}}, "run_times": ["r²SCAN response to a field in our DFT code, 4 runs (101 to 104 atoms): 27 to 34 s each on one H100."]}